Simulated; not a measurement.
{"formula": "BaPt2In2", "space_group": "I4/mmm", "property": "plasma frequency and Fermi velocity", "method": {"name": "r²SCAN", "program": "The DFT code and BoltzTraP2 26.3.1", "known_error": "In our tests on 28 metals, its plasma frequencies missed the measured ones by 13% in the median and were mostly too high, most of all in the magnets Fe and FeSn, at 1.7 and 2.6 times the measured."}, "notes": ["BoltzTraP2 interpolated the bands from 387 irreducible k-points. The sums over the Fermi surface are at 300 K, without spin–orbit coupling. The plasma frequency is Drude's, unscreened. All electrons are taken to have one mean free path λ, which isn't calculated. Correlations that make electrons heavier are left out."], "caution": "The crystal's structure or ground state is in some doubt; see the notes after the results.", "structure": {"cell": {"a": 4.56, "c": 11.675}, "sites": [["Ba", "2a", 0, 0, 0], ["Pt", "4e", 0, 0, 0.3841], ["In", "4d", 0, 0.5, 0.25]], "relaxed_in": "r²SCAN", "starting_structure": "a calculated one from the Materials Project"}, "values": {"plasma_frequency_eV": 5.31, "rms_fermi_velocity_1e5_m_per_s": 6.86, "resistivity_times_mean_free_path_1e-16_ohm_m2": 12.7, "lowest_plasma_frequency_eV": 4.52, "highest_plasma_frequency_eV": 5.67, "resistivity_times_mean_free_path_along_best_axis_1e-16_ohm_m2": 10.7, "resistivity_times_mean_free_path_along_worst_axis_1e-16_ohm_m2": 20.0}, "ground_state": {"method": "r²SCAN", "program": "dft", "energy_above_hull_meV_per_atom": 1, "magnetic_order": "none"}, "notes_on_the_results": {"notes": ["The plasma frequency is 5.67 eV in the ab plane and 4.52 along c, with a root mean square of 5.31. On their own k-mesh, these sums have 0.56 states per eV and atom at the Fermi level.", "The resistivity times λ is 10.7 × 10⁻¹⁶ Ω m² in the ab plane and 20.0 along c, with a harmonic mean of 12.7.", "The remaining notes are on the crystal's structure and ground state.", "Learned potentials relaxed some other structures of this formula and put them higher, and DFT didn't calculate them, so one may still be lower."]}, "run_times": {"this_property": ["r²SCAN single point with band energies, 4 runs (5 atoms, 400 k-points): from 15 s (bands at 65 k-points) to 23 s (bands at 320 k-points) on 4 vCPUs (AMD EPYC), summing to 74 s.", "r²SCAN single point with band energies (5 atoms, 400 k-points, bands at 387 k-points): 10 s on 16 vCPUs (AMD EPYC).", "BoltzTraP2, band interpolation and Boltzmann transport, 3 runs (5 atoms, 5 bands): from 6 s (65 irreducible k-points) to 8 s (387 irreducible k-points) on 4 vCPUs (AMD EPYC), summing to 21 s.", "Together these used 9.0 vCPU-minutes."]}}